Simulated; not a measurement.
{"formula": "PdSnAs2", "space_group": "C2/m", "property": "Bader charges", "method": {"name": "r²SCAN, with Bader's analysis of the density", "program": "our DFT code", "known_error": "In our tests on over 100 crystals, our DFT code's and VASP's mean charges of an element differed by 0.01 e in the median, and by about 0.3 e at most, in perchlorates, where our DFT code's match a calculation with all the electrons."}, "notes": ["A Bader charge is not an oxidation state: in a salt it's usually smaller, and in an alloy it also counts how the atoms share the space.", "Our own script averages the atoms' charges, and gives any maximum of the density on a bond between two like atoms of a non-metal or metalloid to those atoms.", "Electrons between the atoms, as in an electride, count as an atom's unless the density has a maximum there.", "The values leave out spin–orbit coupling."], "structure": {"cell": {"a": 11.522, "b": 3.631, "c": 4.178, "beta": 108.08}, "sites": [["Pd", "2a", 0, 0, 0], ["Sn", "2d", 0, 0.5, 0.5], ["As", "4i", 0.2273, 0, 0.1702]], "relaxed_in": "r²SCAN", "starting_structure": "a calculated one from the Alexandria database"}, "values": {"mean_charges_e": {"Pd": -0.46, "Sn": 0.71, "As": -0.13}, "mean_basin_volumes_Å3": {"Pd": 19.9, "Sn": 21.1, "As": 21.0}}, "ground_state": {"method": "r²SCAN", "program": "our DFT code", "energy_above_hull_meV_per_atom": 62, "magnetic_order": "none"}, "run_times": {"this_property": ["Our DFT code, r²SCAN single point with Bader charges (4 atoms, 2,560 k-points): 13 s on 16 vCPUs (AMD EPYC)."]}}